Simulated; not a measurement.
{"reaction": "SnMe3(NSi2H6) → SnMe3 + NSi2H6", "what": "Loss of NSi2H6 from (disilylamido)trimethyltin as a radical, in the gas", "ligands": {"Me": "methyl", "NSi2H6": "disilylamido"}, "about": "Each species is calculated as one uncharged molecule in vacuum, in its lowest form found, whatever its form in a real solid, liquid or vapour. Molecules are chosen to fill series, and some have never been made.", "series": ["Loss of NSi2H6 from MMe3(NSi2H6) as a radical, in the gas", "Loss of X from SnMe3X as a radical, in the gas"], "method": {"program": "The DFT code, in Gaussian basis sets, with all electrons and scalar relativity (X2C).", "structures": "Shapes, conformers and spins were searched with the learned potential OrbMol-v2. The lowest few of each spin were then relaxed in PBE0-D3(BJ), which also gave the harmonic vibrations. That used x2c-TZVPPall on C and H, and the energies' basis on other atoms.", "energies": "Single points on those structures, each with a search for lower electronic states, in x2c-TZVPPall (quadruple zeta from K on) with added diffuse functions, and with no counterpoise correction. Open shells are unrestricted, and so is a singlet where that lowers it. Each species has the spin that is lowest in ωB97M-V, which is the main method. ωB97M(2) is a double hybrid.", "CCSD(T)": "On restricted Hartree–Fock orbitals, in x2c-TZVPPall, plus MP2's change on going to x2c-QZVPPall with added diffuse functions. Hf to Hg instead have cc-pwCVTZ-PP and cc-pwCVQZ-PP, with core potentials. The valence is correlated, with any shells just under it, and the rest is frozen. It isn't extrapolated to a complete basis.", "thermal_terms": "An ideal gas at 1 bar, of rigid rotors with PBE0-D3(BJ)'s unscaled harmonic vibrations. The entropy of modes under about 100 cm⁻¹ is damped by Grimme's formula. Only one conformer counts, so entropies and free energies of floppy molecules are rough. All the methods share these terms, and the spin–orbit shift.", "charges_and_bond_orders": "Intrinsic charges and spin populations come from the DFT code's own form of intrinsic atomic orbitals, and bond orders are Wiberg–Mayer indices in similar orbitals.", "spin_orbit_coupling": "Its shift is that of self-consistent two-component PBE0, in a triple-zeta basis with spin–orbit core potentials on heavy atoms. A light degenerate radical has its first-order lowering instead, and a free F, Cl or Br atom has its hydride's shift plus that lowering (an atom's from the DFT code's built-in PBE atom)."}, "check_against_measurements": "This reaction counts as unchecked, as the check had too few cases like it. On 36 measured main-group bond enthalpies (nearly all to H, halogens or alkyls, and none of them to Ga or In), ωB97M-V is off by a mean of 10 kJ/mol (3.1%), and passes the marks that were set beforehand.", "check_of_the_search": "Of 139 random reactions that were searched again, with 2.5 times the effort and other random starts, 0 of 263 species and 2 of 32 saddles came out over 4 kJ/mol lower. The largest fall in a barrier was 41 kJ/mol (13%). The reaction enthalpies moved by a mean of 0.1 kJ/mol (0.04%). That leaves out 1 whose repeat hadn't ended.", "products_less_reactants": {"enthalpy_at_298_K_kJ_per_mol": {"ωB97M-V": 367.8, "PBE0-D3(BJ)": 354.8, "r²SCAN-D4": 339.0, "ωB97M(2)": 377.7, "CCSD(T)": 377.3}, "agreement": "The 5 values agree on its sign. They span 39 kJ/mol, or 11% of ωB97M-V's.", "its_parts_kJ_per_mol": {"ωB97M-V electronic energy": 379.0, "spin–orbit shift": -0.4, "PBE0-D3(BJ) zero-point energy": -12.4, "heating to 298 K": 1.5}, "PBE0-D3(BJ)_entropy_at_298_K_J_per_mol_K": 187, "ωB97M-V_Gibbs_energy_at_1_bar_kJ_per_mol": {"298 K": 312, "500 K": 273, "700 K": 236}, "D3(BJ)_dispersion's_part_of_PBE0's_value_kJ_per_mol": 19.9}, "the_broken_bond_in_PBE0-D3(BJ)": {"ligand": "NSi2H6", "distances_Å": {"Sn–N": 2.07}, "bond_order": 0.72, "relaxed_force_constant_N_per_m": 239, "ligand's_intrinsic_charge_e": -0.46, "ligand's_Bader_charge_e": -0.63, "electronic_energy_to_part_the_unrelaxed_fragments_kJ_per_mol": 383, "their_relaxation_afterwards_kJ_per_mol": {"the rest": -6, "the ligand": -11}}, "ceilings_on_the_rate": {"method": "A rough ceiling, as no path was searched: the equilibrium constant, times the rate at which the two products would rejoin if every collision of hard spheres 5 Å across did so, and at most kT/h. A barrier to rejoining, a change of spin or the need to line up makes the real rate lower, perhaps by powers of ten. It's the forward rate alone, in the high-pressure limit, so a small molecule at a reactor's pressure can be far slower, and a surface far faster. The rates aren't checked against measurements, and an error of 10 kJ/mol changes one 8-fold at 300 °C. The methods share their entropies, whose error can be tenfold too, and isn't in the spread.", "200 °C": {"log10_of_the_rate_per_s": {"ωB97M-V": -21.0, "PBE0-D3(BJ)": -19.6, "r²SCAN-D4": -17.8, "ωB97M(2)": -22.1, "CCSD(T)": -22.1}, "spread_across_methods_in_powers_of_ten": 4.3, "in_ωB97M-V": {"set_by": "the products' parting", "ΔH_kJ_per_mol": 366, "log10_of_the_prefactor_of_exp(−ΔH/RT)_per_s": 19.4}}, "300 °C": {"log10_of_the_rate_per_s": {"ωB97M-V": -14.0, "PBE0-D3(BJ)": -12.8, "r²SCAN-D4": -11.4, "ωB97M(2)": -14.9, "CCSD(T)": -14.8}, "spread_across_methods_in_powers_of_ten": 3.5, "in_ωB97M-V": {"set_by": "the products' parting", "ΔH_kJ_per_mol": 365, "log10_of_the_prefactor_of_exp(−ΔH/RT)_per_s": 19.3}}, "400 °C": {"log10_of_the_rate_per_s": {"ωB97M-V": -9.0, "PBE0-D3(BJ)": -8.0, "r²SCAN-D4": -6.8, "ωB97M(2)": -9.8, "CCSD(T)": -9.8}, "spread_across_methods_in_powers_of_ten": 3.0, "in_ωB97M-V": {"set_by": "the products' parting", "ΔH_kJ_per_mol": 364, "log10_of_the_prefactor_of_exp(−ΔH/RT)_per_s": 19.2}}}, "species": [{"species": "SnMe3(NSi2H6)", "name": "(disilylamido)trimethyltin", "formula": "C3H15NSi2Sn", "spin": "singlet", "starts_relaxed": {"by the learned potential": 24, "by DFT, until clearly higher": 3}, "in_PBE0-D3(BJ)": {"bonds_to_the_centre": [{"ligand": "Me", "count": 3, "distances_Å": {"Sn–C": 2.138}, "bond_order": 0.87, "relaxed_force_constant_N_per_m": 216, "ligand's_intrinsic_charge_e": -0.27}, {"ligand": "NSi2H6", "count": 1, "distances_Å": {"Sn–N": 2.07}, "bond_order": 0.72, "relaxed_force_constant_N_per_m": 239, "ligand's_intrinsic_charge_e": -0.46}], "angles_degrees": {"C–Sn–C": [113], "C–Sn–N": [105, 106]}, "centre's_charge_e": {"intrinsic": 1.29, "Bader": 1.75}, "dipole_moment_D": 2.5, "highest_filled_level_eV": -7.01, "orbital_gap_eV": 6.49, "zero_point_energy_kJ_per_mol": 431.3, "entropy_at_298_K_J_per_mol_K": 511, "strongest_harmonic_infrared_bands_[cm⁻¹,km/mol]": [[783, 231], [899, 233], [948, 429], [968, 192], [2182, 392]], "atoms_Å": "Sn 0.000 0.000 0.000; C 1.157 -0.986 -1.503; H 1.086 -2.068 -1.394; H 2.202 -0.691 -1.413; H 0.792 -0.704 -2.490; C 0.709 -0.384 1.980; H 0.143 0.214 2.693; H 0.592 -1.439 2.229; H 1.763 -0.119 2.052; C -2.100 -0.348 -0.211; H -2.657 0.234 0.522; H -2.311 -1.406 -0.053; H -2.432 -0.070 -1.211; Si -1.100 3.026 -0.698; N 0.246 2.031 -0.316; Si 1.820 2.702 -0.168; H -0.632 4.430 -0.868; H -2.139 3.007 0.371; H -1.775 2.601 -1.957; H 2.777 1.588 0.095; H 1.935 3.673 0.957; H 2.262 3.406 -1.404"}}, {"species": "SnMe3", "name": "trimethyltin", "formula": "C3H9Sn", "spin": "doublet", "⟨S²⟩_in_ωB97M-V": 0.752, "starts_relaxed": {"by the learned potential": 16, "by DFT, until clearly higher": 1}, "in_PBE0-D3(BJ)": {"bonds_to_the_centre": [{"ligand": "Me", "count": 3, "distances_Å": {"Sn–C": 2.164}, "bond_order": 0.91, "relaxed_force_constant_N_per_m": 194, "ligand's_intrinsic_charge_e": -0.28}], "angles_degrees": {"C–Sn–C": [108]}, "centre's_charge_e": {"intrinsic": 0.84, "Bader": 1.14}, "centre's_intrinsic_spin_population": 0.81, "dipole_moment_D": 0.38, "highest_filled_level_eV": -5.3, "orbital_gap_eV": 2.93, "zero_point_energy_kJ_per_mol": 280.2, "entropy_at_298_K_J_per_mol_K": 373, "strongest_harmonic_infrared_bands_[cm⁻¹,km/mol]": [[513, 70], [776, 134], [3052, 39], [3145, 23], [3166, 16]], "atoms_Å": "Sn 0.000 0.000 0.000; C 1.465 -0.328 1.559; H 2.473 -0.183 1.174; H 1.284 0.391 2.361; H 1.377 -1.337 1.961; C -1.965 -0.223 0.880; H -2.063 0.494 1.698; H -2.096 -1.230 1.273; H -2.740 -0.026 0.140; C 0.196 2.050 -0.667; H -0.552 2.279 -1.426; H 0.046 2.709 0.191; H 1.188 2.225 -1.080"}}, {"species": "NSi2H6", "name": "disilylaminyl radical", "formula": "H6NSi2", "smiles": "[SiH3][N][SiH3]", "spin": "doublet", "⟨S²⟩_in_ωB97M-V": 0.754}], "run_times": ["search over shapes, conformers and spins, with the learned potential OrbMol-v2, 3 runs (9 to 22 atoms): 14 to 124 s each on 4 vCPUs (AMD EPYC).", "PBE0-D3(BJ) relaxations and vibrations, in the DFT code (22 atoms): 468 s on 8 vCPUs (AMD EPYC).", "single points in four functionals, with PBE0's charges and bond orders, in the DFT code (22 atoms): 169 s on 8 vCPUs (AMD EPYC).", "PBE0-D3(BJ) relaxations and vibrations, in the DFT code, 2 runs (9 to 13 atoms): 34 to 248 s each on 4 vCPUs (AMD EPYC).", "single points in four functionals, with PBE0's charges and bond orders, in the DFT code, 2 runs (9 to 13 atoms): 33 to 102 s each on 4 vCPUs (AMD EPYC).", "PBE0 single points without and with spin–orbit coupling, in the DFT code (22 atoms): 23 s on 8 vCPUs (AMD EPYC).", "CCSD(T) in a triple-zeta basis, and MP2 in a quadruple-zeta one, in the DFT code (22 atoms): 352 s on 32 vCPUs (AMD EPYC).", "PBE0 single points without and with spin–orbit coupling, in the DFT code, 2 runs (9 to 13 atoms): 35 to 111 s each on 4 vCPUs (AMD EPYC).", "CCSD(T) in a triple-zeta basis, and MP2 in a quadruple-zeta one, in the DFT code (13 atoms): 183 s on 16 vCPUs (AMD EPYC).", "CCSD(T) in a triple-zeta basis, and MP2 in a quadruple-zeta one, in the DFT code (9 atoms): 49 s on 8 vCPUs (AMD EPYC).", "PBE0-D3(BJ) single points of the two unrelaxed fragments, in the DFT code (13 atoms): 8 s on 8 vCPUs (AMD EPYC)."]}